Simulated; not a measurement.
{"formula": "CaPbCu2F8", "space_group": "I-4", "property": "orbital make-up of the electronic states", "method": {"name": "r²SCAN+U (U = 3 eV on Cu), with Löwdin's projections of the states", "program": "our DFT code", "known_error": "In our tests on eleven compounds of Cr to Ni, VASP's U, which acts on other orbitals than our DFT code's, gave the d states 1 to 9 points more of the valence edge, in one made the lowest empty state another band's, and moved the d states' centre up by up to 0.4 eV and the anion's p down by up to 0.6 in the five where those were compared, while another choice of orbitals often changes a share by 10 to 60% of itself."}, "notes": ["Our DFT code projects the states on free atoms' orbitals, made orthogonal by Löwdin's method, and our own script averages over energy, so counts and shares are approximate.", "A shell's centre is the mean energy of the middle 80% of its filled states, over all its element's atoms, and its marks are the means around their 10% and 90% points. Its count includes its share of the bonds, so a formally empty shell has one too.", "What a shell has below the lowest energy that is counted, as in the 2s bands of N, O and F, is left out, so its count can be short.", "Energies are from the valence-band top, and states are counted down to −12 eV, or −17 for Pb 6s. A shell may have gaps between its marks, so its centre is a mean and needn't be a level. Weight in a distant band can pull a mark far out, and the centre too.", "The U lowers the filled states of the shell that it acts on and raises the empty ones, so these figures depend on its size.", "The shares of the highest filled and the lowest empty state are means over any states that are degenerate with them. Those within 0.3 eV can differ, since a flatter band nearby can outweigh that state.", "The rest of the states lies in shells that aren't named, such as most elements' outer s, or in no orbital, as between the atoms. Most metals' empty p shells aren't projected on, so their neighbours' counts and shares take in part of that weight.", "The empty d shell of Ca is projected on for the shares, and not for the counts.", "The d shell of Ca is wide enough to take in part of the neighbours' states, so its weight in the filled states can be too high.", "These states are calculated without spin–orbit coupling, which would split Pb 6p.", "The remaining notes are on the crystal's structure and ground state.", "In our tests on five chlorides and bromides, the gap in r²SCAN with a U was up to 1.5 eV too narrow. We have tested no fluoride, whose gap may be several eV too narrow.", "r²SCAN+U can choose the wrong magnetic order, or give one to a crystal that really has none.", "Where Cu is beyond divalent, the gap and the moments can be false: r²SCAN with a U gave both to LaCuO₃, whose films are paramagnetic metals (Wang et al., arXiv:2504.07369, 2025)."], "caution": "The crystal's structure or ground state is in some doubt; see the notes after the results.", "values": {"filled_shells": {"Pb 6s": {"electrons_per_atom": 1.9, "centre_eV": -4.07, "lower_mark_eV": -6.6, "upper_mark_eV": -0.1}, "Pb 6p": {"electrons_per_atom": 0.6, "centre_eV": -3.57, "lower_mark_eV": -4.9, "upper_mark_eV": -1.9}, "Cu 3d": {"electrons_per_atom": 9.1, "centre_eV": -3.16, "lower_mark_eV": -5.2, "upper_mark_eV": -1.2}, "F 2p": {"electrons_per_atom": 5.7, "centre_eV": -2.86, "lower_mark_eV": -4.7, "upper_mark_eV": -1.3}}, "shares_within_0.3_eV_of_the_valence_band_top_percent": {"F 2p": 58, "Pb 6s": 30, "Cu 3d": 9, "the rest": 2}, "shares_within_0.3_eV_of_the_conduction_band_bottom_percent": {"Cu 3d": 78, "F 2p": 18, "Pb 6p": 1, "the rest": 3}, "shares_of_the_highest_filled_state_percent": {"F 2p": 58, "Pb 6s": 30, "Cu 3d": 11, "the rest": 1}, "shares_of_the_lowest_empty_state_percent": {"Cu 3d": 78, "F 2p": 17, "Pb 6p": 1, "Ca 3d": 1, "the rest": 3}}, "structure": {"cell": {"a": 5.567, "c": 10.699}, "sites": [["Ca", "2a", 0, 0, 0], ["Pb", "2c", 0, 0.5, 0.25], ["Cu", "2b", 0, 0, 0.5], ["Cu", "2d", 0, 0.5, 0.75], ["F", "8g", 0.1257, 0.2077, 0.8124], ["F", "8g", 0.1624, 0.7194, 0.446]], "relaxed_in": "r²SCAN+U (U = 3 eV on Cu)", "starting_structure": "a calculated one from the Alexandria database"}, "ground_state": {"method": "r²SCAN+U", "program": "our DFT code", "energy_above_hull_meV_per_atom": 77, "magnetic_order": "ferrimagnetic", "kind_of_order_is_decided_in_this_method": false}, "notes_on_the_results": {"notes": ["The remaining notes are on the crystal's structure and ground state.", "The magnetic order is undecided, since the lowest states are too close to rank with confidence. Its opposed Cu moments are equal, as in an antiferromagnet, and it counts as ferrimagnetic only because no symmetry relates their sites.", "The gap depends on the order: in r²SCAN+U and on the same k-points, another state, with a net moment of 2.0 μB per formula unit, has a gap that is 0.06 eV narrower.", "The electrons with a U may settle in several states, and this is the lowest that a search found in this cell."]}, "run_times": {"this_property": ["Our DFT code, r²SCAN+U single point with density of states, 2 runs (12 atoms, 5×5×5 k-mesh, 11×11×11 k-mesh for the density of states, spin-polarised): 32 to 82 s each on 16 vCPUs.", "Of these, the runs added for the analysis of the shells (methods run: r²SCAN+U) used 8.5 vCPU-minutes.", "Of these, the runs added for the analysis of the band edges (methods run: r²SCAN+U) used 22 vCPU-minutes.", "A calculation may also rest on runs that weren't added for it."]}}